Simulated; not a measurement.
{"formula": "SrGaSn", "space_group": "P6_3/mmc", "property": "phonon spectrum", "method": {"name": "harmonic phonons by finite displacements in r²SCAN", "program": "The DFT code for the forces and phonopy 4.13 for the interpolation, with our own scripts for the force constants and sums", "known_error": "In our tests on crystals that r²SCAN makes metals without moments, the entropy at 298 K was typically 2% from the measured one and at worst 13% too low (13 crystals), the highest optical frequency at Γ, without any longitudinal shift, typically 4% and at worst 14% (14), and the zone's boundary wasn't tested."}, "notes": ["The force constants are from frozen waves at 8 distinct wavevectors, on a superlattice that is at least 15 Å across. The softest waves were calculated again with more k-points.", "The electrons are smeared by 0.15 eV, which weakens any anomaly that comes from the Fermi surface.", "The sums over the modes are given whether or not the crystal survives to each temperature, and leave out anharmonicity, thermal expansion and the electrons' part.", "The k-points can move a metal's low modes far: in our tests a denser mesh raised one by half in one metal, and made a large imaginary one real in another.", "An instability that the Fermi surface causes between the calculated wavevectors could be missed, as could a weak one to a uniform strain.", "The Debye temperature is that of a Debye spectrum with the same mean frequency, and can lie far from the usual one, which rests on the sound waves.", "The dispersion's lines are in the reciprocal axes of the conventional cell, and run from Γ up to the wave that doubles the primitive cell. A point with * is interpolated, which is least sure for the lowest branches, and can make a real mode imaginary.", "The values leave out spin–orbit coupling."], "values": {"has_imaginary_modes": false, "highest_frequency_cm-1": 199, "optical_frequencies_at_gamma_cm-1": [37, 37, 49, 51, 53, 53, 70, 77, 77, 86, 86, 98, 98, 110, 121, 123, 128, 129, 129, 129, 130, 131, 131, 141, 142, 192, 192, 193, 193, 198, 198, 199, 199], "frequencies_at_zone_boundary_cm-1": {"A": [22, 22, 22, 22, 26, 26, 65, 65, 65, 65, 65, 65, 94, 94, 94, 94, 113, 113, 127, 127, 130, 130, 130, 130, 130, 130, 142, 142, 193, 193, 193, 193, 199, 199, 199, 199], "M": [41, 49, 56, 64, 65, 69, 69, 75, 77, 86, 88, 89, 90, 92, 94, 104, 108, 108, 117, 120, 122, 122, 133, 139, 140, 146, 154, 155, 179, 180, 181, 182, 192, 192, 193, 193], "L": [44, 44, 59, 59, 68, 68, 74, 74, 77, 77, 90, 90, 92, 92, 98, 98, 108, 108, 119, 119, 121, 121, 135, 135, 143, 143, 154, 154, 180, 180, 181, 181, 192, 192, 193, 193]}, "dispersion_cm-1": {"(ζ, 0, 0)": {"ζ = 0": [0, 0, 0, 37, 37, 49, 51, 53, 53, 70, 77, 77, 86, 86, 98, 98, 110, 121, 123, 128, 129, 129, 129, 130, 131, 131, 141, 142, 192, 192, 193, 193, 198, 198, 199, 199], "ζ = 1/4*": [39, 44, 44, 47, 53, 57, 62, 73, 76, 82, 85, 87, 91, 95, 99, 102, 103, 110, 115, 116, 116, 119, 124, 127, 133, 134, 145, 145, 184, 185, 189, 190, 191, 192, 194, 194], "ζ = 1/2": [41, 49, 56, 64, 65, 69, 69, 75, 77, 86, 88, 89, 90, 92, 94, 104, 108, 108, 117, 120, 122, 122, 133, 139, 140, 146, 154, 155, 179, 180, 181, 182, 192, 192, 193, 193]}, "(ζ, ζ, 0)": {"ζ = 0": [0, 0, 0, 37, 37, 49, 51, 53, 53, 70, 77, 77, 86, 86, 98, 98, 110, 121, 123, 128, 129, 129, 129, 130, 131, 131, 141, 142, 192, 192, 193, 193, 198, 198, 199, 199], "ζ = 1/3": [43, 43, 71, 71, 71, 72, 73, 73, 82, 82, 91, 98, 98, 100, 100, 109, 109, 111, 111, 116, 118, 125, 132, 132, 133, 133, 155, 155, 172, 172, 177, 177, 187, 187, 193, 193], "ζ = 1/2": [41, 49, 56, 64, 65, 69, 69, 75, 77, 86, 88, 89, 90, 92, 94, 104, 108, 108, 117, 120, 122, 122, 133, 139, 140, 146, 154, 155, 179, 180, 181, 182, 192, 192, 193, 193]}, "(0, 0, ζ)": {"ζ = 0": [0, 0, 0, 37, 37, 49, 51, 53, 53, 70, 77, 77, 86, 86, 98, 98, 110, 121, 123, 128, 129, 129, 129, 130, 131, 131, 141, 142, 192, 192, 193, 193, 198, 198, 199, 199], "ζ = 1/4*": [11, 11, 13, 32, 32, 39, 57, 57, 59, 69, 73, 73, 89, 89, 97, 97, 110, 118, 125, 128, 130, 130, 130, 130, 131, 131, 142, 142, 192, 192, 193, 193, 198, 198, 199, 199], "ζ = 1/2": [22, 22, 22, 22, 26, 26, 65, 65, 65, 65, 65, 65, 94, 94, 94, 94, 113, 113, 127, 127, 130, 130, 130, 130, 130, 130, 142, 142, 193, 193, 193, 193, 199, 199, 199, 199]}}, "density_of_states": {"bin_width_cm-1": 10, "percent_of_modes": [0, 0, 0, 1, 6, 3, 7, 9, 6, 8, 6, 11, 7, 7, 3, 3, 0, 4, 8, 10]}, "mean_frequency_cm-1": 116, "mean_frequency_by_element_cm-1": {"Sr": 106, "Ga": 136, "Sn": 107}, "debye_temperature_of_the_mean_frequency_K": 223, "widest_gap_cm-1": 17, "branch_groups": [{"branches": 28, "range_cm-1": [0, 155], "kinetic_energy_percent": {"Sr": 40, "Sn": 38, "Ga": 23}}, {"branches": 8, "range_cm-1": [172, 199], "kinetic_energy_percent": {"Ga": 71, "Sn": 19, "Sr": 11}}], "zero_point_energy_meV_per_atom": 21.7, "vibrational_free_energy_meV_per_atom": {"50 K": 21, "100 K": 14, "200 K": -12, "298 K": -51, "600 K": -212, "1000 K": -486}, "vibrational_entropy_J_per_K_mol_atoms": {"50 K": 6.5, "100 K": 17.5, "200 K": 32.5, "298 K": 42.1, "600 K": 59.2, "1000 K": 71.9}, "isochoric_heat_capacity_J_per_K_mol_atoms": {"50 K": 11.5, "100 K": 19.5, "200 K": 23.3, "298 K": 24.2, "600 K": 24.8, "1000 K": 24.9}, "isochoric_specific_heat_at_298_K_J_per_g_K": 0.263, "mean_on_site_force_constant_N_per_m": {"Sr": 66, "Ga": 88, "Sn": 93}, "rms_displacement_along_one_axis_at_298_K_Å": {"Sr": 0.111, "Ga": 0.118, "Sn": 0.1}, "rms_displacement_along_one_axis_at_0_K_Å": {"Sr": 0.046, "Ga": 0.048, "Sn": 0.04}, "rms_displacement_by_axis_at_298_K_Å": {"Sr": {"c": 0.109, "perpendicular to c": 0.112}, "Ga": {"c": 0.155, "perpendicular to c": 0.093}, "Sn": {"c": 0.112, "perpendicular to c": 0.093}}}, "structure": {"cell": {"a": 4.56, "c": 18.935}, "sites": [["Sr", "2a", 0, 0, 0], ["Sr", "2b", 0, 0, 0.25], ["Ga", "4f", "1/3", "2/3", 0.1607], ["Sn", "4f", "1/3", "2/3", 0.6164]], "relaxed_in": "r²SCAN", "starting_structure": "a measured one from the Crystallography Open Database"}, "ground_state": {"method": "r²SCAN", "program": "dft", "energy_above_hull_meV_per_atom": 0, "magnetic_order": "none"}, "notes_on_the_results": {"notes": ["The zone's boundary is listed only where a wave doubles the cell. The softest mode there has 43% of its kinetic energy on Sn, 30% on Sr and 26% on Ga, and moves the atoms mostly perpendicular to c."]}, "run_times": {"this_property": ["r²SCAN single point, 45 runs: from 13 s (12 atoms, 576 k-points) to 11 min (72 atoms, 96 k-points) on 16 vCPUs, summing to 3.4 h.", "phonopy, phonon spectrum and thermal properties from given force constants (12 atoms): 2 s on 4 vCPUs (Intel Xeon).", "phonopy, phonon density of states from given force constants (12 atoms): 1 s on 4 vCPUs (Intel Xeon).", "phonopy, phonon dispersion from given force constants (12 atoms): 1 s on 4 vCPUs (Intel Xeon).", "Together these used 55 vCPU-hours."]}}